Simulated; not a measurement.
{"formula": "La6CuGa5", "space_group": "Cmmm", "property": "plasma frequency and Fermi velocity", "method": {"name": "r²SCAN", "program": "The DFT code and BoltzTraP2 26.3.1", "known_error": "In our tests on 28 metals, its plasma frequencies missed the measured ones by 13% in the median and were mostly too high, most of all in the magnets Fe and FeSn, at 1.7 and 2.6 times the measured."}, "notes": ["BoltzTraP2 interpolated the bands from 5484 irreducible k-points. The sums over the Fermi surface are at 300 K, without spin–orbit coupling. The plasma frequency is Drude's, unscreened. All electrons are taken to have one mean free path λ, which isn't calculated. Correlations that make electrons heavier are left out."], "values": {"plasma_frequency_eV": 2.54, "rms_fermi_velocity_1e5_m_per_s": 2.77, "resistivity_times_mean_free_path_1e-16_ohm_m2": 26.5, "lowest_plasma_frequency_eV": 2.34, "highest_plasma_frequency_eV": 2.68, "resistivity_times_mean_free_path_along_best_axis_1e-16_ohm_m2": 25.0, "resistivity_times_mean_free_path_along_worst_axis_1e-16_ohm_m2": 29.5}, "structure": {"cell": {"a": 5.31, "b": 15.952, "c": 7.534}, "sites": [["La", "4k", 0, 0, 0.2461], ["La", "8n", 0, 0.3352, 0.2474], ["Cu", "2b", 0.5, 0, 0], ["Ga", "2c", 0.5, 0, 0.5], ["Ga", "4i", 0, 0.1644, 0], ["Ga", "4j", 0, 0.1669, 0.5]], "relaxed_in": "r²SCAN", "starting_structure": "a calculated one from the Alexandria database"}, "ground_state": {"method": "r²SCAN", "program": "dft", "energy_above_hull_meV_per_atom": 83, "magnetic_order": "none"}, "notes_on_the_results": {"notes": ["The plasma frequency is 2.68 eV along c, 2.57 along b and 2.34 along a, with a root mean square of 2.54. On their own k-mesh, these sums have 0.85 states per eV and atom at the Fermi level.", "The resistivity times λ is 25.0 × 10⁻¹⁶ Ω m² along a, 25.4 along c and 29.5 along b, with a harmonic mean of 26.5."]}, "run_times": {"this_property": ["r²SCAN single point with band energies, 15 runs (12 atoms, 144 k-points): from 13 s (bands at 50 k-points) to 74 s (bands at 1,371 k-points) on 16 vCPUs (AMD EPYC), summing to 11 min.", "BoltzTraP2, band interpolation and Boltzmann transport, 5 runs (12 atoms, 8 bands): from 3 s (50 irreducible k-points) to 23 s (1,881 irreducible k-points) on 4 vCPUs (AMD EPYC), summing to 39 s.", "BoltzTraP2, band interpolation and Boltzmann transport (12 atoms, 8 bands, 5,484 irreducible k-points): 86 s on 32 vCPUs (AMD EPYC).", "Together these used 3.7 vCPU-hours."]}}